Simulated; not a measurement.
{"formula": "BaAu3GaAl", "space_group": "Cmcm", "property": "Mössbauer parameters", "of": {"nucleus": "197Au"}, "method": {"name": "r²SCAN", "program": "dft", "known_error": "Those of linear gold(I) were 11 to 38% too small, and those of square-planar gold(III) up to 1.9 mm/s off, most of all where the measured one is near zero."}, "notes": ["Spin–orbit coupling is left out, which can move the gradients at and beside Au. In our tests it moved some heavy elements' by next to nothing, and Bi's in Bi₂Se₃ by over half.", "The line was fitted to shifts from −1.47 to +2.45 mm/s, so one outside that range may be further off."], "structure": {"cell": {"a": 6.862, "b": 13.23, "c": 6.534}, "sites": [["Ba", "4c", 0, 0.2351, 0.25], ["Au", "4c", 0, 0.7145, 0.25], ["Au", "8e", 0.2195, 0, 0], ["Ga", "4c", 0, 0.9031, 0.25], ["Al", "4c", 0, 0.5276, 0.25]], "relaxed_in": "r²SCAN", "starting_structure": "a calculated one from the Alexandria database"}, "values": {"sites": {"Au1": {"isomer_shift_mm_per_s": null, "quadrupole_splitting_mm_per_s": -4.66, "Vzz_1e21_V_per_m2": -43.8, "asymmetry": 0.14, "Vzz_axis": "along b (along its bonds to Al and Ga)"}, "Au2": {"isomer_shift_mm_per_s": null, "quadrupole_splitting_mm_per_s": 2.23, "Vzz_1e21_V_per_m2": 20.2, "asymmetry": 0.49, "Vzz_axis": "at 70° to its shortest bond (to Al)"}}}, "ground_state": {"method": "r²SCAN", "program": "dft", "energy_above_hull_meV_per_atom": 112, "magnetic_order": "none"}, "notes_on_the_results": {"notes": ["The parameters are for atoms at rest. Velocities are for the γ ray of 77.3 keV. The splitting has the sign of eQVzz, for the ground level's tabulated quadrupole moment Q of +547 mb (Stone, IAEA, INDC(NDS)-0833, 2021). A site's number counts its element's sites in the structure's order.", "At Au1 the isomer shift comes out as +7.33 mm/s.", "At Au2 the isomer shift comes out as +4.52 mm/s.", "By Löwdin's projections in the DFT code, Au1's d orbitals hold 9.68 electrons, and dxy + dx²−y² − (dxz + dyz)/2 − dz² is +0.09, with z along the axis of Vzz; Au2's d orbitals hold 9.63 electrons, and dxy + dx²−y² − (dxz + dyz)/2 − dz² is −0.10, with z along the axis of Vzz. These counts move charge from anions to cations, so they compare only between sites with like neighbours, and to about 0.03 electron. A positive imbalance makes Vzz more positive, but uneven p orbitals, which aren't counted, often outweigh it.", "The isomer shift is against a source in Pt, from the density at the nucleus by a straight line that is fitted to the measured shifts of 12 sites. It misses those by nearly a fifth of their range, so the shift isn't given as a value."]}, "run_times": {"this_property": ["r²SCAN single point with electric field gradients (12 atoms, 640 k-points): 2.0 min on 4 vCPUs (Intel Xeon).", "r²SCAN single point with electric field gradients on a coarser k-mesh as a check (12 atoms, 336 k-points): 1.8 min on 4 vCPUs (Intel Xeon).", "r²SCAN single point (12 atoms, 336 k-points): 33 s on 16 vCPUs (Intel Xeon).", "Together these used 24 vCPU-minutes."]}}